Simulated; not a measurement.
{"material": "amorphous SiO₂/largely crystalline HfO₂ with an oxide layer of 50% Be and 50% V, at 10.9×10¹⁴ cations/cm²", "family": "thinner and thicker dipole layers between amorphous silica and largely crystalline hafnia", "design": {"dopant": "V", "codopant": "Be", "share": 50, "cations": 12}, "added_cations_1e14_per_cm2": {"Be": 5.44, "V": 5.44}, "method": "Learned potentials made this structure. NEP89 quenched the two films, and PET-MAD relaxed them, and then, with every mass set to 25 u, melted the middle of the stack at 5000 K, held it at 3200 K for 4.5 ps, cooled it to 1400 K in 9 ps and then to 100 K, and relaxed it. r²SCAN at 500 eV (PAW, Γ point, dipole correction) then relaxed it for up to 12 steps, towards 0.12 eV/Å. Atoms tagged 0 stayed where the potentials put them, and those tagged 2 moved as one body. The undoped stacks' and crystalline oxides' values were calculated beforehand in the DFT code, with the same PAW files. A threshold shift is the vacuum step of a blank, which is the same stack with a layer of HfO₂, less this stack's. The blank's layer has as many cations as this one. What HSE06 adds to the blank is taken from a blank with eight. No cell was tested for whether bonds still join the silica to the hafnia.", "check_against_measurements": "At this dose the method failed its check. With La, Al and Y, mean shifts from the blank were 0.37 V off, where predicting no shift gives 0.29, though the three came out in the measured order. From the stack with no layer, which wasn't the check's zero, they were 0.20 V off. The measured values were interpolated or scaled from other doses, and the other elements and quantities are unchecked at this one. No measured shift was compared for Be. No measured shift was compared for V.", "limits": "There is no silicon channel, gate metal or fixed charge, and the layer was put at the interface by hand. The potentials have no explicit long-range electrostatics. PET-MAD's energies favour large dipoles more than r²SCAN's do, so it probably exaggerates differences between layers. The slab's free faces can set its gap. The melt's height is fixed by an assumed volume for each oxide, which the added thickness mostly repeats.", "note": "This is one small glass. Its step scatters from glass to glass by 0.6 to 1.2 V, depending on the layer, so only the mean of many is a prediction. A state's shares are as the DFT code divides it among the atoms, and another division would give other shares.", "zero_of_the_shifts": "The blank only adds HfO₂ to HfO₂, which should shift nothing, yet its vacuum step lies 0.41 ± 0.05 V from that of the stack with no layer, for an unknown cause. So the zero of these shifts is unsure by about that much, and those from the blank were mostly more negative than the measured ones. This layer's mean shift is negative from the blank and positive from the stack with no layer, so the calculation doesn't show which way it moves a threshold.", "threshold_shift_of_all_cells_V": {"mean": -0.042, "standard_error": 0.078, "cells": 124, "mean_from_the_stack_with_no_layer": 0.357}, "r2SCAN": {"vacuum_step_hafnia_less_silica_eV": -2.211, "slab_gap_eV": 2.128, "highest_filled_state_shares": {"O": 0.96, "Si": 0.03, "Hf": 0.0, "V": 0.0, "Be": 0.0}, "lowest_empty_state_shares": {"O": 0.25, "Si": 0.0, "Hf": 0.03, "V": 0.72, "Be": 0.0}, "threshold_shift_V": 0.954, "largest_force_left_eV_per_angstrom": 0.067, "dopants": {"Be": {"effective_coordination_number": 3.28, "oxygen_bond_angstrom": 1.591, "share_of_its_oxygens_on_Si": 0.11, "share_of_its_oxygens_on_Hf": 0.44}, "V": {"effective_coordination_number": 3.81, "oxygen_bond_angstrom": 1.721, "share_of_its_oxygens_on_Si": 0.0, "share_of_its_oxygens_on_Hf": 0.57}}, "Si_O_Si_bridges": 48, "oxygens_on_one_Si": 1, "O_O_bonds": 0}, "HSE06_on_that_structure": {"vacuum_step_hafnia_less_silica_eV": -2.275, "slab_gap_eV": 3.353}, "structure_from_the_learned_potentials": {"cell_angstrom": [10.5, 10.5, 30.0], "elements": "O Si Si O O Si Si O O Si O O Si O O O O O Si O O O O O O O O O Si O O Si O O O Si Si O O O Si O O O Si O O Si O O Si Si Si O Si O O O O Si O O Si Si Si O Si Si O O O O Hf Hf O Hf Hf O O O Hf Hf O O O O O O O O O O Hf O O O Hf Hf Hf O O O O O O Hf O Hf O O O O O O O O O Hf Hf Hf O O O Hf O O O Hf O O Hf Hf Hf O O Hf O O Hf O O Hf O Hf O O V O O V Be O O Be V O O O O O O O V Be Be O O Be O V V O O O O O Be", "tags": "100010111110100100110000101010101110111100001000010111000110101000100110121112112212122212122221121221112221121211222221211111121211212222111122111111111111111111111111111111111", "positions_angstrom": [[10.221, 0.068, 9.923], [2.773, 7.508, 6.063], [5.548, 6.995, 6.867], [3.584, 1.217, 7.808], [2.693, 1.418, 10.31], [3.217, 6.475, 8.573], [10.411, 5.046, 10.581], [2.925, 2.911, 12.289], [4.492, 10.048, 9.703], [4.696, 9.609, 11.251], [8.274, 2.534, 9.157], [2.497, 7.604, 7.662], [2.425, 1.361, 11.996], [8.548, 8.969, 5.905], [0.393, 4.509, 6.642], [0.019, 9.06, 12.143], [6.854, 7.806, 7.379], [10.115, 5.268, 9.004], [3.949, 1.066, 9.361], [7.67, 9.132, 16.329], [9.142, 8.653, 8.475], [6.147, 5.694, 6.105], [2.276, 0.732, 5.675], [8.913, 0.657, 7.442], [1.391, 4.447, 10.859], [10.33, 0.14, 5.298], [0.792, 1.118, 12.024], [8.212, 4.478, 7.349], [10.199, 0.034, 11.557], [4.796, 1.503, 5.525], [9.217, 4.075, 11.111], [2.027, 4.667, 6.595], [2.985, 6.74, 10.097], [8.691, 0.194, 12.104], [5.194, 2.057, 9.739], [0.05, 9.358, 8.896], [5.341, 3.663, 9.529], [2.597, 0.941, 13.722], [6.038, 10.268, 11.885], [2.069, 7.686, 12.207], [6.69, 4.342, 6.806], [7.545, 0.778, 5.182], [4.416, 7.71, 5.911], [2.776, 3.269, 6.186], [7.333, 0.58, 11.332], [5.593, 3.934, 7.948], [2.401, 5.958, 5.627], [9.656, 5.201, 7.457], [9.346, 6.672, 6.846], [7.331, 2.18, 11.547], [8.824, 0.057, 5.91], [2.925, 4.243, 11.384], [0.688, 7.833, 11.363], [0.877, 8.298, 9.808], [1.202, 10.078, 6.003], [2.55, 5.073, 8.083], [4.798, 6.534, 8.227], [10.331, 6.465, 11.362], [3.961, 4.227, 10.124], [6.364, 1.635, 5.939], [6.642, 4.285, 10.283], [6.475, 1.238, 7.521], [7.914, 3.305, 10.555], [3.366, 1.736, 6.292], [7.773, 1.135, 8.504], [0.888, 9.844, 7.593], [3.397, 6.986, 11.629], [8.456, 7.984, 7.171], [6.737, 3.186, 5.694], [3.504, 5.507, 12.274], [7.424, 0.172, 9.751], [1.851, 8.677, 5.409], [4.513, 2.708, 20.828], [4.521, 2.095, 24.393], [8.338, 10.402, 19.485], [8.035, 3.18, 20.652], [1.236, 7.608, 20.986], [2.77, 0.946, 24.817], [7.678, 1.279, 15.281], [9.709, 4.508, 21.143], [2.767, 10.012, 23.289], [6.273, 10.011, 23.288], [1.194, 9.549, 16.906], [4.52, 3.348, 22.811], [10.241, 5.756, 17.424], [6.272, 8.638, 24.758], [9.77, 8.637, 24.769], [8.031, 8.6, 22.806], [6.17, 7.244, 20.822], [2.768, 6.199, 24.818], [5.947, 9.062, 18.869], [4.52, 0.623, 23.002], [9.768, 4.757, 23.294], [8.02, 5.876, 22.998], [6.271, 0.946, 24.816], [9.71, 7.168, 21.053], [8.12, 8.643, 20.653], [4.52, 7.345, 24.389], [3.115, 5.482, 18.994], [1.012, 8.599, 22.806], [8.023, 3.35, 22.809], [4.648, 3.2, 18.699], [0.222, 3.193, 18.719], [5.492, 0.972, 17.513], [1.019, 0.626, 23.0], [2.767, 4.758, 23.296], [4.519, 5.873, 23.003], [0.851, 3.39, 20.586], [6.093, 4.466, 21.078], [6.272, 3.387, 24.764], [3.012, 4.261, 20.776], [8.022, 0.626, 22.997], [3.28, 0.076, 16.115], [0.671, 8.131, 19.168], [1.019, 3.348, 22.813], [2.766, 8.638, 24.757], [6.27, 6.198, 24.816], [8.022, 2.093, 24.391], [6.27, 4.759, 23.293], [6.503, 4.227, 18.002], [4.521, 8.598, 22.806], [4.434, 0.764, 20.018], [3.204, 7.105, 20.466], [6.48, 0.62, 19.395], [5.722, 10.453, 14.984], [9.771, 9.748, 21.268], [6.419, 1.928, 21.039], [8.022, 7.345, 24.389], [5.23, 5.712, 18.853], [9.766, 3.385, 24.767], [6.847, 7.878, 17.455], [9.612, 5.998, 19.391], [1.017, 7.346, 24.39], [2.456, 4.329, 17.511], [9.767, 6.194, 24.818], [9.77, 10.007, 23.291], [9.77, 0.942, 24.818], [1.018, 5.874, 23.002], [4.702, 8.614, 20.51], [8.019, 4.794, 19.279], [2.658, 9.596, 21.171], [0.757, 3.528, 16.912], [2.77, 3.388, 24.768], [1.019, 2.092, 24.395], [4.655, 8.021, 11.601], [3.178, 9.316, 18.833], [4.434, 9.426, 15.522], [3.352, 10.256, 11.962], [9.619, 3.938, 15.731], [6.137, 2.042, 15.178], [3.015, 9.996, 13.438], [5.021, 8.137, 16.442], [7.297, 2.485, 18.798], [9.711, 0.449, 20.233], [9.061, 5.531, 16.118], [3.618, 8.82, 14.187], [5.889, 2.574, 13.725], [6.302, 3.463, 16.232], [9.696, 1.982, 20.755], [1.401, 1.825, 16.032], [9.329, 6.527, 14.922], [1.126, 5.617, 19.91], [1.911, 8.486, 18.002], [2.709, 1.545, 15.125], [7.274, 10.316, 15.505], [8.307, 7.54, 18.907], [0.829, 0.322, 19.585], [1.836, 0.494, 16.832], [2.586, 6.991, 17.605], [2.439, 0.418, 19.9], [4.128, 1.944, 17.477], [7.389, 5.875, 16.865], [2.428, 1.895, 20.871], [2.631, 1.285, 18.146], [4.005, 2.363, 15.817], [6.349, 9.789, 21.198], [5.908, 5.831, 20.327]]}, "structure_after_r2SCAN": {"cell_angstrom": [10.5, 10.5, 30.0], "elements": "O Si Si O O Si Si O O Si O O Si O O O O O Si O O O O O O O O O Si O O Si O O O Si Si O O O Si O O O Si O O Si O O Si Si Si O Si O O O O Si O O Si Si Si O Si Si O O O O Hf Hf O Hf Hf O O O Hf Hf O O O O O O O O O O Hf O O O Hf Hf Hf O O O O O O Hf O Hf O O O O O O O O O Hf Hf Hf O O O Hf O O O Hf O O Hf Hf Hf O O Hf O O Hf O O Hf O Hf O O V O O V Be O O Be V O O O O O O O V Be Be O O Be O V V O O O O O Be", "tags": "100010111110100100110000101010101110111100001000010111000110101000100110121112112212122212122221121221112221121211222221211111121211212222111122111111111111111111111111111111111", "positions_angstrom": [[10.261, 0.075, 9.937], [2.773, 7.508, 6.063], [5.548, 6.995, 6.867], [3.584, 1.217, 7.808], [2.689, 1.406, 10.374], [3.217, 6.475, 8.573], [10.409, 5.019, 10.575], [2.942, 2.921, 12.338], [4.444, 10.06, 9.782], [4.705, 9.649, 11.326], [8.261, 2.53, 9.174], [2.497, 7.604, 7.662], [2.458, 1.368, 12.079], [8.548, 8.969, 5.905], [0.393, 4.509, 6.642], [-0.088, 9.013, 12.114], [6.854, 7.806, 7.379], [10.115, 5.268, 9.004], [3.92, 1.076, 9.38], [7.408, 8.998, 16.969], [9.142, 8.653, 8.475], [6.147, 5.694, 6.105], [2.276, 0.732, 5.675], [8.913, 0.657, 7.442], [1.386, 4.409, 10.861], [10.33, 0.14, 5.298], [0.852, 1.026, 12.12], [8.212, 4.478, 7.349], [10.217, 0.023, 11.572], [4.796, 1.503, 5.525], [9.211, 4.056, 11.115], [2.027, 4.667, 6.595], [3.004, 6.755, 10.102], [8.726, 0.292, 12.105], [5.174, 2.062, 9.737], [0.05, 9.358, 8.896], [5.33, 3.667, 9.526], [2.591, 0.998, 13.963], [6.081, 10.264, 11.919], [2.039, 7.728, 12.197], [6.69, 4.342, 6.806], [7.545, 0.778, 5.182], [4.416, 7.71, 5.911], [2.776, 3.269, 6.186], [7.346, 0.606, 11.344], [5.593, 3.934, 7.948], [2.401, 5.958, 5.627], [9.656, 5.201, 7.457], [9.346, 6.672, 6.846], [7.266, 2.206, 11.565], [8.824, 0.057, 5.91], [2.917, 4.242, 11.403], [0.654, 7.82, 11.351], [0.865, 8.282, 9.803], [1.202, 10.078, 6.003], [2.55, 5.073, 8.083], [4.798, 6.534, 8.227], [10.338, 6.43, 11.372], [3.961, 4.233, 10.151], [6.364, 1.635, 5.939], [6.633, 4.295, 10.277], [6.475, 1.238, 7.521], [7.892, 3.308, 10.563], [3.366, 1.736, 6.292], [7.773, 1.135, 8.504], [0.888, 9.844, 7.593], [3.367, 7.011, 11.641], [8.456, 7.984, 7.171], [6.737, 3.186, 5.694], [3.457, 5.528, 12.289], [7.432, 0.183, 9.765], [1.851, 8.677, 5.409], [4.176, 2.533, 21.351], [4.181, 1.91, 24.934], [7.998, 10.221, 20.054], [7.705, 3.008, 21.195], [0.881, 7.509, 21.489], [2.43, 0.762, 25.358], [7.538, 1.156, 15.977], [9.384, 4.333, 21.678], [2.428, 9.828, 23.83], [5.933, 9.826, 23.829], [0.936, 9.446, 17.365], [4.18, 3.163, 23.352], [9.907, 5.628, 18.006], [5.933, 8.453, 25.299], [9.431, 8.452, 25.31], [7.692, 8.415, 23.347], [5.807, 7.071, 21.365], [2.428, 6.014, 25.359], [5.583, 8.879, 19.4], [4.181, 0.438, 23.543], [9.428, 4.572, 23.835], [7.68, 5.691, 23.539], [5.932, 0.761, 25.357], [9.379, 7.015, 21.597], [7.787, 8.467, 21.203], [4.18, 7.161, 24.931], [2.74, 5.368, 19.503], [0.672, 8.415, 23.347], [7.683, 3.165, 23.35], [4.352, 2.974, 19.161], [0.013, 3.01, 19.212], [5.187, 0.736, 18.044], [0.68, 0.442, 23.542], [2.427, 4.574, 23.837], [4.179, 5.688, 23.544], [0.531, 3.221, 21.1], [5.748, 4.299, 21.621], [5.932, 3.203, 25.305], [2.684, 4.081, 21.242], [7.682, 0.442, 23.539], [3.034, -0.088, 16.448], [0.315, 8.013, 19.657], [0.679, 3.164, 23.355], [2.426, 8.454, 25.299], [5.93, 6.013, 25.358], [7.682, 1.908, 24.932], [5.93, 4.575, 23.834], [6.187, 4.068, 18.545], [4.181, 8.413, 23.347], [4.105, 0.584, 20.569], [2.857, 6.968, 20.996], [6.148, 0.449, 19.941], [5.587, 10.381, 15.512], [9.476, 9.579, 21.801], [6.08, 1.762, 21.581], [7.682, 7.161, 24.93], [4.871, 5.523, 19.402], [9.426, 3.201, 25.308], [6.504, 7.723, 17.989], [9.266, 5.841, 19.944], [0.677, 7.162, 24.931], [2.165, 4.23, 17.972], [9.427, 6.009, 25.359], [9.431, 9.823, 23.832], [9.43, 0.758, 25.36], [0.678, 5.689, 23.543], [4.357, 8.452, 21.056], [7.687, 4.618, 19.833], [2.298, 9.443, 21.7], [0.516, 3.359, 17.381], [2.43, 3.203, 25.31], [0.679, 1.908, 24.937], [4.61, 8.066, 11.68], [2.838, 9.164, 19.362], [4.25, 9.324, 15.863], [3.456, 10.38, 12.153], [9.412, 3.868, 16.221], [6.026, 1.931, 15.678], [3.116, 10.113, 13.641], [4.757, 8.021, 16.809], [6.965, 2.312, 19.347], [9.38, 0.278, 20.763], [8.775, 5.425, 16.666], [3.612, 8.862, 14.376], [6.009, 2.466, 14.201], [6.098, 3.33, 16.764], [9.371, 1.814, 21.258], [1.257, 1.724, 16.411], [9.061, 6.5, 15.549], [0.792, 5.493, 20.439], [1.566, 8.369, 18.5], [2.548, 1.453, 15.442], [7.085, 10.207, 16.149], [7.939, 7.364, 19.478], [0.509, 0.168, 20.076], [1.635, 0.354, 17.194], [2.253, 6.882, 18.105], [2.118, 0.248, 20.387], [3.874, 1.75, 17.918], [7.091, 5.731, 17.417], [2.094, 1.722, 21.378], [2.381, 1.078, 18.59], [3.888, 2.18, 16.241], [6.014, 9.617, 21.739], [5.544, 5.66, 20.872]]}, "run_times": ["melt and quench of 2 cells with the learned potential PET-MAD, 64 runs (177 atoms): 2,160 to 5,797 s each on 4 vCPUs (AMD EPYC, Intel Xeon).", "r²SCAN relaxation, 128 runs (177 atoms): 133 to 955 s each on 16 vCPUs (AMD EPYC, Intel Xeon).", "HSE06 single point, 4 runs (177 atoms): 702 to 1,275 s each on 16 vCPUs (AMD EPYC, Intel Xeon)."]}